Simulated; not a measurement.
{"formula": "Ag2MgSnS4", "space_group": "P-42m", "property": "band gap", "method": {"name": "HSE06, without phonons or spin–orbit coupling, but for the values that name the coupling", "program": "dft", "known_error": "In our tests on 80 compounds of Cu or Ag, HSE06 missed the measured gap by 0.35 eV on average, and was usually too narrow."}, "notes": ["The change that spin–orbit coupling makes to the gap is from HSE06 made self-consistent with it."], "caution": "The crystal's structure or ground state is in some doubt; see the notes after the results.", "values": {"band_gap_eV": 1.59, "gap_type": "direct", "valence_top_at": "Γ", "conduction_bottom_at": "Γ", "least_direct_gap_eV": 1.59, "band_gap_with_spin_orbit_eV": 1.58, "least_direct_gap_with_spin_orbit_eV": 1.58}, "structure": {"cell": {"a": 5.65, "c": 5.98}, "sites": [["Ag", "2e", 0.5, 0, 0], ["Mg", "1b", 0.5, 0.5, 0.5], ["Sn", "1c", 0, 0, 0.5], ["S", "4n", 0.2471, 0.2471, 0.2653]], "relaxed_in": "r²SCAN", "starting_structure": "a calculated one, made by putting other elements into a structure from the Materials Project or the Crystallography Open Database and relaxing it with the learned potential PET-OMat"}, "ground_state": {"method": "r²SCAN", "program": "dft", "energy_above_hull_meV_per_atom": 22, "band_gap_eV": 0.94, "band_gap_with_spin_orbit_eV": 0.92, "magnetic_order": "none"}, "notes_on_the_results": {"notes": ["The remaining notes are on the crystal's structure and ground state.", "Another structure of this formula, one from Alexandria in space group I-4, lies 17 meV per atom below the crystal."]}, "run_times": {"this_property": ["HSE06 single point with band energies (8 atoms, 5×5×5 k-mesh, bands at 6 k-points): 19 s on 16 vCPUs (AMD EPYC).", "HSE06 single point (8 atoms, 3×3×3 k-mesh): 7 s on 16 vCPUs (AMD EPYC).", "HSE06+SOC single point (8 atoms, 3×3×3 k-mesh): 30 s on 16 vCPUs (AMD EPYC).", "Together these used 15 vCPU-minutes."]}}